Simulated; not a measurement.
{"formula": "K2Zr7Cl18", "space_group": "P-1", "property": "band gap", "method": {"name": "HSE06, without phonons or spin–orbit coupling", "program": "dft", "known_error": "We have no test on such magnets, and in our tests on 44 magnetic insulators of 3d metals HSE06 missed the measured gap by 0.7 eV on average."}, "notes": ["Coordinates of k are in the reciprocal axes of the conventional cell.", "The remaining notes are on the crystal's structure and ground state.", "r²SCAN+rVV10 can choose the wrong magnetic order, or give one to a crystal that really has none."], "caution": "The crystal's structure or ground state is in some doubt; see the notes after the results.", "structure": {"cell": {"a": 9.363, "b": 9.396, "c": 10.128, "alpha": 91.31, "beta": 116.55, "gamma": 119.28}, "sites": [["K", "2i", 0.4401, 0.7137, 0.1676], ["Zr", "1a", 0, 0, 0], ["Zr", "2i", 0.0518, 0.3274, 0.6518], ["Zr", "2i", 0.0592, 0.4101, 0.3616], ["Zr", "2i", 0.3251, 0.7221, 0.6538], ["Cl", "2i", 0.0118, 0.5719, 0.1601], ["Cl", "2i", 0.1292, 0.1345, 0.8363], ["Cl", "2i", 0.1429, 0.2131, 0.5002], ["Cl", "2i", 0.1482, 0.2887, 0.1667], ["Cl", "2i", 0.28, 0.8501, 0.842], ["Cl", "2i", 0.2959, 0.9367, 0.5102], ["Cl", "2i", 0.2982, 0.009, 0.167], ["Cl", "2i", 0.4159, 0.5573, 0.8401], ["Cl", "2i", 0.4205, 0.6343, 0.4887]], "relaxed_in": "r²SCAN+rVV10", "starting_structure": "a calculated one from the Materials Project"}, "values": {"band_gap_eV": 1.09, "gap_type": "indirect, but nearly direct", "valence_top_at": "zone-boundary point k = (0.5, −0.5, 0)", "conduction_bottom_at": "zone-boundary point k = (0.5, 0, −0.5)", "least_direct_gap_eV": 1.12, "least_direct_gap_at": "zone-boundary point k = (0.5, 0, −0.5)", "sizes_of_the_largest_moments_within_atomic_spheres_μB": {"Zr": 0.18}}, "ground_state": {"method": "r²SCAN+rVV10", "program": "dft", "energy_above_hull_meV_per_atom": 34, "band_gap_eV": 0.69, "magnetic_order": "antiferromagnetic"}, "notes_on_the_results": {"notes": ["The remaining notes are on the crystal's structure and ground state.", "The crystal's relaxation began in space group R-3 with 27 atoms in the primitive cell, and didn't keep that symmetry.", "Against the structure on which the magnetic orders were first compared, the lowest one's relaxation strains the crystal by up to 1.5% and shifts atoms by up to 0.19 Å."]}, "run_times": {"this_property": ["HSE06 single point with band energies (27 atoms, 12 k-points, bands at 9 k-points, spin-polarised): 4.1 min on 32 vCPUs (Intel Xeon)."]}}